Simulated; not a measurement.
{"formula": "BaSrNiGa", "space_group": "R3m", "property": "one free layer's structure and bands, and the energy to peel it off the crystal", "method": {"name": "r²SCAN+rVV10", "program": "dft", "known_error": "Layers with moments or a Hubbard U are all but untested against measurement, and in our tests of r²SCAN+rVV10 on others its exfoliation energies lay within the wide scatter of measurements for three crystals and 35% under the one measurement for a fourth, and of gapless layers only graphene has been compared, whose work function it put 0.3 eV too low."}, "notes": ["Energies are for each Å² that the layer has in the crystal.", "The layer is polar, so its work functions are for its lower face and then its upper one, by the heights in its structure.", "The layer's values leave out spin–orbit coupling.", "r²SCAN can give a metal moments that the real one lacks, so the layer's may be false, and so may the bands that it has with them.", "The layer was relaxed with about 14 Å of vacuum between its images, keeping its symmetry, and wasn't tested for distortions or unstable vibrations. Its cell is converged to about 0.3% by its stress, with any steps made between relaxations in fixed cells.", "The space group and the ground state are the bulk crystal's, as are the sizes of the errors in the later notes, though their warnings about the method hold for the layer too."], "caution": "Some of these results are doubtful; see the notes after them.", "structure": {"free_layer": {"layer_group_in_its_standard_setting": "p3m1", "cell": {"a": 4.345, "b": 4.345, "gamma": 120.0}, "columns": ["element", "x", "y", "height_Å", "moment_within_its_sphere_μB"], "atoms": [["Ba", 0.0, 0.0, -2.012, 0.02], ["Sr", 0.0, 0.0, 2.012, 0.0], ["Ni", 0.3333, 0.6667, 0.078, 0.18], ["Ga", 0.6667, 0.3333, 0.097, 0.03]], "relaxed_in": "r²SCAN+rVV10"}, "bulk_crystal": {"cell": {"a": 4.269, "c": 25.416}, "sites": [["Ba", "3a", 0, 0, 0], ["Sr", "3a", 0, 0, 0.1679], ["Ni", "3a", 0, 0, 0.4198], ["Ga", "3a", 0, 0, 0.7541]], "relaxed_in": "r²SCAN+rVV10", "starting_structure": "a calculated one from the Alexandria database"}}, "values": {"exfoliation_energy_meV_per_Å2": 37.4, "exfoliation_energy_meV_per_atom": 148, "exfoliation_energy_from_a_better_stacking_meV_per_Å2": 37.7, "layer_band_gap_eV": 0.0, "layer_states_at_fermi_level_per_eV_per_atom": 1.01, "layer_work_function_eV": [2.71, 2.76], "layer_step_in_vacuum_level_eV": 0.05, "layer_magnetic_order": "ferromagnetic", "layer_net_moment_μB_per_formula_unit": 0.35, "layer_thickness_between_outermost_nuclei_Å": 4.02, "layer_strain_when_freed_percent": 1.8, "layer_spacing_in_the_crystal_Å": 8.47, "shortest_contact_between_layers_Å": 4.87}, "ground_state": {"method": "r²SCAN+rVV10", "program": "dft", "energy_above_hull_meV_per_atom": 61, "magnetic_order": "none"}, "notes_on_the_results": {"notes": ["Those differ slightly, which adds to the error of any difference between the runs, and can by itself fail a check.", "By an estimate from runs of rigid layers, the crystal would gain 0.2 meV/Å² by sliding its layers to another stacking.", "Unlike the crystal, the free layer has moments, from a start with parallel spins, which alone was tried.", "The shortest contact between the crystal's layers is Ba–Sr, which may be partly a chemical bond, unlike those in the van der Waals crystals of our tests."]}, "run_times": {"this_property": ["r²SCAN+rVV10 single point, 3 runs (4 atoms, 1,352 k-points): 59 to 60 s each on 4 vCPUs (AMD EPYC), summing to 3.0 min.", "r²SCAN+rVV10 single point (4 atoms, 1,352 k-points): 38 s on 16 vCPUs (AMD EPYC).", "r²SCAN+rVV10 single point, 3 runs (4 atoms, 169 k-points, cell with vacuum): from 28 s to 1.8 min (spin-polarised) on 4 vCPUs (AMD EPYC), summing to 3.9 min.", "r²SCAN+rVV10 relaxation in a fixed cell, 3 runs (4 atoms, 169 k-points, spin-polarised, cell with vacuum): from 86 s (3 steps) to 1.7 min (4 steps) on 16 vCPUs (AMD EPYC), summing to 4.6 min.", "r²SCAN+rVV10 single point with band energies (4 atoms, 169 k-points, bands at 111 k-points, spin-polarised, cell with vacuum): 52 s on 16 vCPUs (AMD EPYC).", "Together these used 2.1 vCPU-hours."]}}